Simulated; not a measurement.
{"fragment": "Si(CH3)3(OC(CH3)(CHC(CH3)(O)))", "formula": "SiC8H16O2", "face": "Ir(111)", "about": "Part of a network of reactions for the thermal atomic layer deposition of Ir on itself. The slab was cut from the crystal at rev-vdW-DF2's lattice (a = 3.859 Å), and is 11.1 Å thick, with its lowest 67% of atoms held. In rev-vdW-DF2's tests of this slab with Cl, CO and an adatom, a finer k-mesh than the energies' moved an energy of adsorption by up to 0.02 eV (1.0%), a wider cell (where the site was the same) by 0.05 eV (2.3%), and more held layers by 0.06 eV (2.9%), where the percentages are of those energies' mean size.", "method": "Plane-wave PAW DFT. rev-vdW-DF2 made the structures and vibrations, from starts that learned potentials proposed, and r²SCAN+rVV10, optB88-vdW and RPBE are single points on those structures. optB88-vdW is close kin to rev-vdW-DF2, so their agreement shows little, and RPBE has no dispersion, so it binds large fragments too weakly. A star marks what is adsorbed. Each fragment is alone in its cell on a clean face, where a film that grows is crowded and rough. Energies are electronic, with no zero-point energy unless they say so. The slab is Ir150, with its lowest 100 atoms held, in a cell of 1.61 nm² by 30 Å, with a dipole correction. Its k-mesh is 2×2 shifted for structures and 3×3 shifted for energies, which are extrapolated from a Gaussian smearing of 0.2 eV. Each energy had a search for lower electronic states. rev-vdW-DF2's also tested for a magnet, and the other methods have spin only where it found one. Free molecules and solids were relaxed in rev-vdW-DF2 too, in cells and meshes of their own, and each method has one cutoff for them and the slab. Atoms count as bonded within 1.22 times the sum of their covalent radii plus 0.1 Å, and hollows of different stacking aren't told apart. Wavenumbers are with the slab held still, so by the reduced mass the stretch of a bond to one of its atoms is too low, by up to about half where that atom is much the lighter.", "search": "The learned potential PET-MAD relaxed 112 starts, which were made by bringing the free molecule down onto the face, so a form that lies behind a barrier isn't among them. It then tried 96 changes to the lowest. Another learned potential relaxed 144 more starts. DFT relaxed 4 of the proposed structures.", "known_errors": ["Against 9 binding energies of H, O and small molecules on Ru, Rh and Ir, derived from measurements, the mean absolute error was 0.33 eV (29% of the mean size) in rev-vdW-DF2, 0.49 (43%) in r²SCAN+rVV10, 0.33 (29%) in optB88-vdW and 0.29 (25%) in RPBE. In rev-vdW-DF2, all of them were too strong. RPBE's error is mostly that of NH₃ and two alkanes, which it binds too weakly or not at all. In rev-vdW-DF2, 7 differences between them of over 0.2 eV (0.61 on average) were 25% off, and 100% had the right sign. So rev-vdW-DF2 missed our pass mark (0.2 eV and 25%, with differences under 50% off and 85% right in sign). Trends between faces are barely tested. No measured case had a halogen, a precursor or a large ligand, or was on Mo or a compound.", "A random 75 early fragments were searched again, about three times as hard and from another seed. In rev-vdW-DF2 that found a state over 0.1 eV lower (3% of a mean formation energy) in 6 of them, by at most 0.8 eV. The larger ones among them had had about 50 to 65 starts on PET-MAD, where later ones have 112."], "adsorption_energy_eV": {"reaction": "Si(CH3)3(OC(CH3)(CHC(CH3)(O)))(g) → Si(CH3)3(OC(CH3)(CHC(CH3)(O)))*", "rev-vdW-DF2": -2.21, "r²SCAN+rVV10": -2.77, "optB88-vdW": -2.25, "RPBE": 0.27, "range": "3.04 eV, 162% of their mean size (0.56 eV without RPBE)", "signs": "differ, but only by RPBE's"}, "formation_energy_eV": {"reaction": "8 CH4(g) + 2 H2O(g) + SiH4(g) → Si(CH3)3(OC(CH3)(CHC(CH3)(O)))* + 12 H2(g)", "rev-vdW-DF2": 3.5, "r²SCAN+rVV10": 3.67, "optB88-vdW": 3.28, "RPBE": 7.34, "range": "4.06 eV, 91% of their mean size (0.39 eV without RPBE)", "signs": "agree"}, "desorption": {"about": "Whole, by detailed balance with an ideal gas, assuming that every collision sticks with no barrier, on 15 sites a nm². It may react sooner. The adsorbate's atoms vibrate harmonically on a rigid slab, with imaginary modes and those under 50 cm⁻¹ raised to that, which understates the entropy of what is loosely bound.", "°C": [200, 300, 400], "rev-vdW-DF2_zero_point_change_on_adsorbing_eV": 0.02, "free_energy_of_adsorption_at_10_Pa_eV": {"rev-vdW-DF2": [-0.55, -0.2, 0.14], "r²SCAN+rVV10": [-1.11, -0.77, -0.43], "optB88-vdW": [-0.59, -0.25, 0.1]}, "log10_rate_constant_per_s": {"rev-vdW-DF2": [-2.0, 2.0, 4.8], "r²SCAN+rVV10": [-8.1, -3.0, 0.5], "optB88-vdW": [-2.5, 1.6, 4.4], "range": [6.1, 5.0, 4.3]}, "unbound_at_this_structure_or_too_weakly_bound_for_a_rate_in": ["RPBE"]}, "in_rev-vdW-DF2": {"bonded": "O to 1 Ir (×2); C to 1 Ir (×2)", "bonds_to_the_slab_Å": {"O6–Ir(s)": [2.12], "C7–Ir(s)": [2.15], "C9–Ir(s)": [2.12], "O14–Ir(s)": [2.25]}, "own_bonds_Å": {"C1–C5": 1.5, "C5–O6": 1.27, "C5–C7": 1.46, "C7–C9": 1.54, "C9–C10": 1.52, "C9–O14": 1.47, "O14–Si15": 1.73, "Si15–C16": 1.86, "Si15–C20": 1.88, "Si15–C24": 1.87}, "bader_charge_e": -0.25, "bader_charges_e": {"C1": 0.01, "C5": 0.8, "O6": -1.06, "C7": -0.1, "C9": 0.32, "C10": 0.01, "O14": -1.25, "Si15": 2.88, "C16": -0.76, "C20": -0.71, "C24": -0.74}, "work_function_eV": {"clean": 5.75, "with_it": 4.45}, "d_band_centre_of_the_bonded_atoms_when_clean_eV": -2.13, "largest_move_of_a_slab_atom_Å": 0.11, "wavenumbers_cm-1": "37 44 55 69 98 108 127 140 143 153 173 201 207 210 224 224 242 257 271 287 296 317 394 434 509 541 559 610 626 659 668 676 683 747 752 785 824 837 838 845 915 960 971 989 1031 1053 1112 1183 1236 1243 1250 1310 1340 1346 1378 1383 1392 1400 1404 1410 1412 1417 1426 1429 1486 2905 2919 2935 2942 2942 2977 2983 2991 2998 3000 3005 3006 3031 3033 3035 3057", "poses_and_their_eV_above_it_on_the_structures_mesh": [["O to 1 Ir (×2); C to 1 Ir (×2)", 0.0], ["O to 1 Ir (×2); C to 1 Ir (×2)", 0.03]], "structure_Å": "C1 0.00 0.00 3.78; H2 -1.00 0.40 3.54; H3 0.34 0.53 4.68; H4 -0.07 -1.08 3.97; C5 0.92 0.28 2.63; O6 1.55 -0.70 2.14; C7 1.08 1.64 2.14; H8 0.44 2.33 2.71; C9 2.52 2.16 2.07; C10 3.52 1.62 3.09; H11 4.50 2.10 2.95; H12 3.64 0.54 2.93; H13 3.18 1.78 4.13; O14 2.36 3.62 2.18; Si15 2.43 4.58 3.63; C16 1.70 6.24 3.26; H17 1.56 6.78 4.22; H18 2.35 6.86 2.62; H19 0.71 6.17 2.77; C20 1.36 3.77 4.94; H21 1.66 2.75 5.23; H22 1.41 4.40 5.85; H23 0.31 3.74 4.63; C24 4.22 4.76 4.14; H25 4.84 5.02 3.27; H26 4.64 3.86 4.60; H27 4.30 5.58 4.87; Ir(s) 1.87 -0.67 0.05; Ir(s) 0.45 1.71 0.08; Ir(s) 3.20 1.77 0.10; Ir(s) 1.85 4.14 0.05"}, "run_times": ["a search for a fragment's poses with the learned potential PET-MAD (177 atoms): 2,478 s on 16 vCPUs (Intel Xeon).", "relaxations with a learned potential, and not DFT (177 atoms): 51 s on one shared H100.", "rev-vdW-DF2 relaxation of a slab, 5 runs (150 to 177 atoms): 177 to 1,711 s each on 16 vCPUs (AMD EPYC, Intel Xeon).", "a run of the DFT code that needed more memory, 2 runs (150 to 177 atoms): 260 to 310 s each on 16 vCPUs (AMD EPYC).", "rev-vdW-DF2 single point on a slab, with a search for lower electronic states, 2 runs (150 to 177 atoms): 962 to 2,587 s each on 32 vCPUs (AMD EPYC, Intel Xeon).", "r²SCAN+rVV10 single point on a slab, with a search for lower electronic states, 2 runs (150 to 177 atoms): 475 to 666 s each on 16 vCPUs (AMD EPYC).", "optB88-vdW single point on a slab, with a search for lower electronic states, 2 runs (150 to 177 atoms): 189 to 252 s each on 16 vCPUs (AMD EPYC).", "RPBE single point on a slab, with a search for lower electronic states, 2 runs (150 to 177 atoms): 123 to 704 s each on 16 vCPUs (AMD EPYC, Intel Xeon).", "rev-vdW-DF2 single point on a slab, with a search for lower electronic states (150 atoms): 111 s on 16 vCPUs (AMD EPYC).", "rev-vdW-DF2 force constants of an adsorbate by finite differences in the DFT code, 5 runs (177 atoms): 1,580 to 5,812 s each on 16 vCPUs (AMD EPYC, Intel Xeon)."]}